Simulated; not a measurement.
{"property": "how strain changes a hop's barrier", "host": "zinc-blende ZnS", "formula": "ZnS", "defect": "an interstitial In", "symbol": "In_i", "method": "Plane-wave PAW DFT, in a supercell of 256 sites with one k-point away from Γ, Gaussian smearing of 0.01 eV and no symmetry, at 0 K and without vibrations, dispersion or spin–orbit coupling. The starts are the lowest form and the highest saddle of the lowest path for long-range travel that a search with elastic bands had found in r²SCAN, without strain and with an older build. r²SCAN relaxed the atoms to 0.005 eV/Å without strain, and to 0.01 at each strain of the series. The saddle, to twice those forces, came from a minimum-mode search that tested its curvature and order once but not its ends, and was mostly followed by relaxations across that mode and our own Newton steps along it. HSE06 and PBEsol each moved the atoms again, without strain. Each method has its own lattice and elastic constants, and its cutoff's middle is 450 eV in r²SCAN, 390 eV in HSE06 and 390 eV in PBEsol. Each relaxed cell was searched for lower electronic states. A strained one starts from the unstrained structure and magnetic order, so another form may come lower under strain. Dipoles come from the stress less the perfect supercell's, averaged over the defect's own symmetry. Charged formation energies have Kumagai and Oba's correction, with r²SCAN's static permittivity and its slope in the strain. Their dipoles take the band edge's own slope, in place of the program's estimated offset. A barrier is a plain difference of energies.", "known_error": "This kind missed its check against measurements. The main methods missed five measured migration volumes, all small, by 93% of their mean size on average. Only one was in a host with a gap, germanium, where r²SCAN has the right sign but over twice the size. No saddle's anisotropy was checked. A migration volume can depend on the supercell's size, mostly in oxides and Ge. In r²SCAN a larger supercell changed 13 of 77 migration volumes by over 10% and 0.5 Å³, with a median of 19% among those. Ten of them were among the 32 in oxides, and two among the five in Ge.", "definitions": "Strain and stress are positive in tension. The conventional cell's a lies along x and its b in the plane of x and y, and tensors are listed as xx, yy, zz, yz, xz and xy. The elastic dipole is minus the formation energy's slope in the strain, with the atoms' chemical potentials fixed. The relaxation volume is that energy's slope in the pressure, where 1 Å³ is 6.24 meV/GPa. It's the crystal's change of volume at a fixed number of sites. An atom's listed neighbours are only its nearest, and may leave out bonds that are over about a tenth longer. A charged defect's values depend on where its electrons go, and have the Fermi level tied to the valence band's top unless they name the conduction band. Where a strain splits either edge, dipoles and slopes take its mean. The barrier is the saddle's energy over the lowest form's, which needn't lie beside it, and leaves out the defect's formation. The migration dipole is the saddle's less the mean over the lowest form's orientations, and a positive migration volume means that pressure raises the barrier. Under biaxial strain the crystal is a film on the named plane with a free face, and under uniaxial stress a bar along the named direction with free sides, both by linear elasticity. Slopes are for the printed orientation under each equivalent plane or direction. The series takes at each sign the one that lowers the energy most, as if the defect could turn, and does so for the form and the saddle separately, so it gives the easiest copy of this hop, which needn't be enough for long-range travel. The barrier's slopes hold only while a strain splits the lowest form's orientations by less than kT.", "notes": ["In its lowest form the added In has taken a site of Zn, and the atom between the sites is the Zn that it ousted.", "Another saddle on the path lay within 0.15 eV of this one, and could become the highest under strain.", "Another form lay within 0.15 eV of the lowest, and could fall below it under strain.", "Another path's top lay within 0.15 eV of this saddle, and could come lower under strain.", "This charge needn't be the stable one at a given Fermi level."], "host_crystal": {"space_group": "F-43m", "a_b_c_Å": {"r²SCAN": [5.39, 5.39, 5.39], "HSE06": [5.425, 5.425, 5.425], "PBEsol": [5.357, 5.357, 5.357]}, "volume_per_atom_Å3": {"r²SCAN": 19.58, "HSE06": 19.96, "PBEsol": 19.21}, "bulk_modulus_GPa": {"r²SCAN": 79, "HSE06": 75, "PBEsol": 79}, "elastic_constants_in_r²SCAN_GPa": {"C11": 107, "C12": 64, "C44": 50}, "band_gap_eV": {"r²SCAN": 2.71, "HSE06": 3.28, "PBEsol": 2.09}, "gap_under_pressure_meV_per_GPa": {"r²SCAN": 58.5, "HSE06": 63.2, "PBEsol": 54.6}}, "lowest_form": {"charge": 1, "net_spin_μB": 0, "structure_in_r²SCAN": {"point_group_within_0.04_Å": "3m", "in_words": "One In has 1 Zn at 2.52 Å and 4 S at 2.61 Å, and lies 0.42 Å from a site of Zn, which in the perfect crystal has 4 neighbours at a mean 2.33 Å. One Zn lies between the sites, with 3 S at 2.42 Å, 1 In at 2.52 Å and 3 Zn at 2.52 Å. The host's other largest moves are S by 0.40 Å, S by 0.40 Å, S by 0.40 Å and Zn by 0.33 Å.", "nearest_atoms_Å": ["Zn 0.73 -0.73 0.73", "In -0.73 0.73 -0.73", "S 0.38 -3.10 0.38", "S 3.10 -0.38 0.38", "S 0.38 -0.38 3.10", "Zn 1.80 -1.80 -1.29", "Zn -1.29 -1.80 1.80", "Zn 1.80 1.29 1.80", "S -2.24 2.24 -2.24", "S 0.50 -0.50 -2.68", "S 0.50 2.68 0.50", "S -2.68 -0.50 0.50"]}, "Bader_charges_and_volumes_in_r²SCAN": "In +1.08 e and 19.2 Å³; Zn +0.39 e and 13.3 Å³; the perfect host's S -0.97 e and 26.1 Å³; the perfect host's Zn +0.97 e and 13.1 Å³", "elastic_dipole_eV": {"r²SCAN": [16.1, 16.1, 16.1, 2.6, -2.6, 2.6], "HSE06": [15.3, 15.3, 15.3, 2.8, -2.8, 2.8], "PBEsol": [15.8, 15.8, 15.8, 2.3, -2.3, 2.3]}, "relaxation_volume_Å3": {"r²SCAN": 32.9, "HSE06": 32.7, "PBEsol": 32.1}, "relaxation_volume_with_the_Fermi_level_at_the_conduction_band_Å3": {"r²SCAN": 42.2, "HSE06": 42.8, "PBEsol": 40.8}}, "saddle": {"charge": 1, "net_spin_μB": 0, "structure_in_r²SCAN": {"point_group_within_0.04_Å": "m", "in_words": "One In lies between the sites, with 2 S at 2.61 Å, 3 Zn at 2.67 to 2.68 Å, 1 Zn at 2.94 Å and 2 S at 2.94 to 3.00 Å. One Zn has 1 S at 2.19 Å, 3 S at 2.41 to 2.46 Å and 1 In at 2.67 Å, and lies 0.60 Å from a site of Zn, which in the perfect crystal has 4 neighbours at a mean 2.33 Å. The host's other largest moves are Zn by 0.69 Å, Zn by 0.69 Å, S by 0.47 Å and S by 0.45 Å.", "nearest_atoms_Å": ["Zn 0.64 -0.64 -0.98", "In -0.64 0.64 0.98", "S 1.92 -1.92 -2.22", "S -0.77 -1.92 0.50", "S 1.92 0.77 0.50", "S -0.96 0.96 -1.93", "Zn -0.07 2.75 2.53", "Zn -2.75 0.07 2.53", "Zn -2.41 2.41 -0.56", "S -1.15 1.15 3.90"]}, "Bader_charges_and_volumes_in_r²SCAN": "In +0.62 e and 19.8 Å³; Zn +0.92 e and 12.8 Å³", "elastic_dipole_eV": {"r²SCAN": [18.1, 18.1, 19.0, 5.7, -5.7, -5.4], "HSE06": [17.4, 17.4, 18.4, 5.7, -5.7, -5.5], "PBEsol": [17.6, 17.6, 18.3, 4.9, -4.9, -4.5]}, "relaxation_volume_Å3": {"r²SCAN": 37.5, "HSE06": 37.9, "PBEsol": 36.3}, "relaxation_volume_with_the_Fermi_level_at_the_conduction_band_Å3": {"r²SCAN": 46.9, "HSE06": 48.0, "PBEsol": 45.0}}, "hop": {"largest_moves_between_its_ends": "In by (-1.0, -1.0, 0.0) Å, S by (0.5, -0.6, -0.5) Å and S by (-0.5, 0.5, 0.5) Å", "barrier_eV": {"r²SCAN": 0.39, "HSE06": 0.28, "PBEsol": 0.32}, "migration_dipole_eV": {"r²SCAN": [2.0, 2.0, 2.9, 5.7, -5.7, -5.4], "HSE06": [2.1, 2.1, 3.1, 5.7, -5.7, -5.5], "PBEsol": [1.8, 1.8, 2.5, 4.9, -4.9, -4.5]}, "migration_volume_Å3": {"r²SCAN": 4.7, "HSE06": 5.2, "PBEsol": 4.2}, "slopes_of_the_barrier": {"meV_per_%_of_biaxial_strain": {"(0 0 1)": {"r²SCAN": -5, "HSE06": -7, "PBEsol": -6}, "(0 1 0), (1 0 0)": {"r²SCAN": -25, "HSE06": -27, "PBEsol": -21}}, "meV_per_%_of_strain_under_uniaxial_stress": {"[1 1 0]": {"r²SCAN": 50, "HSE06": 51, "PBEsol": 41}, "[1 -1 0]": {"r²SCAN": -56, "HSE06": -58, "PBEsol": -48}, "[1 0 -1], [0 1 1]": {"r²SCAN": -68, "HSE06": -70, "PBEsol": -59}, "[0 1 -1], [1 0 1]": {"r²SCAN": 42, "HSE06": 43, "PBEsol": 37}}}, "classical_rates_with_an_assumed_prefactor_of_1e13_per_s": {"at_400_°C": {"log10_of_hops_per_s": {"r²SCAN": 10.1, "HSE06": 10.9, "PBEsol": 10.6}, "factor_at_1_GPa_of_pressure": {"r²SCAN": 0.61, "HSE06": 0.57, "PBEsol": 0.64}, "range_of_the_methods_in_decades": 0.9}}}, "agreement_of_the_methods": "Each of the defect's volumes and slopes has 3 methods. Of the 10 that aren't close to zero, they agree on every sign, and their range is a median 14% of the largest size.", "series_in_r²SCAN": {"hydrostatic_pressure": {"volume_change_%": [-1.5, 0.0, 1.5], "pressure_GPa": [1.22, 0.0, -1.14], "lowest_form": {"mean_distance_from_In_to_its_1_nearest_Zn_Å": [2.513, 2.523, 2.534]}, "saddle": {"mean_distance_from_In_to_its_2_nearest_S_Å": [2.597, 2.609, 2.621]}, "barrier_eV": [0.424, 0.39, 0.356]}, "biaxial_strain_on_(0 0 1)_unless_another_is_named": {"strain_%": [-2.0, -1.0, 0.0, 1.0, 2.0], "stress_GPa": [-2.03, -0.98, 0.0, 0.92, 1.78], "volume_change_per_unit_strain": 0.8, "lowest_form": {"mean_distance_from_In_to_its_1_nearest_Zn_Å": [2.513, 2.519, 2.523, 2.528, 2.534]}, "saddle": {"plane": ["(0 0 1)", "(0 0 1)", null, "(0 1 0)", "(0 1 0)"], "mean_distance_from_In_to_its_2_nearest_S_Å": [2.575, 2.592, 2.609, 2.61, 2.612]}, "barrier_eV": [0.395, 0.394, 0.39, 0.365, 0.338]}, "uniaxial_stress_along_[1 1 0]_unless_another_is_named": {"strain_%": [-1.0, 0.0, 1.0], "stress_GPa": [-0.99, 0.0, 0.96], "volume_change_per_unit_strain": 0.41, "lowest_form": {"direction": ["[1 -1 0]", null, "[1 1 0]"], "mean_distance_from_In_to_its_1_nearest_Zn_Å": [2.518, 2.523, 2.523]}, "saddle": {"direction": ["[1 1 0]", null, "[1 0 -1]"], "mean_distance_from_In_to_its_2_nearest_S_Å": [2.597, 2.609, 2.604]}, "barrier_eV": [0.366, 0.39, 0.347]}}, "run_times": ["r²SCAN relaxation and search for lower states of the perfect supercell, in the DFT code (256 atoms): 191 s on 32 vCPUs (AMD EPYC).", "r²SCAN relaxation and search for lower states, in the DFT code (257 atoms): 293 s on 32 vCPUs (AMD EPYC 9755).", "r²SCAN relaxations and searches for lower states under strain of the perfect supercell, in the DFT code, 6 runs (256 atoms): 303 to 923 s each on 32 vCPUs (AMD EPYC, Intel Xeon).", "r²SCAN relaxations and searches for lower states under strain, in the DFT code (257 atoms): 1,992 s on 32 vCPUs (AMD EPYC 9755).", "r²SCAN saddle search and search for lower states, in the DFT code (257 atoms): 1,087 s on 32 vCPUs (Intel Xeon 6975P-C).", "r²SCAN saddle searches and searches for lower states under strain, in the DFT code (257 atoms): 2,230 s on 32 vCPUs (AMD EPYC 9755).", "HSE06 relaxation and search for lower states of the perfect supercell, in the DFT code (256 atoms): 50 s on one H200.", "HSE06 relaxation and search for lower states, in the DFT code (257 atoms): 62 s on one H100.", "HSE06 saddle search and search for lower states, in the DFT code (257 atoms): 59 s on one H100.", "PBEsol relaxation and search for lower states of the perfect supercell, in the DFT code (256 atoms): 278 s on 16 vCPUs (Intel Xeon).", "PBEsol relaxation and search for lower states, in the DFT code (257 atoms): 336 s on 16 vCPUs (Intel Xeon 6975P-C).", "PBEsol saddle search and search for lower states, in the DFT code (257 atoms): 330 s on 16 vCPUs (Intel Xeon 6975P-C)."]}